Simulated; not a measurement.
{"formula": "Ti6NbSn", "space_group": "Amm2", "property": "relaxed structure and formation energy", "method": {"name": "r²SCAN", "program": "dft", "known_error": "On alloys and other crystals with few anions or none in our tests, it missed measured formation enthalpies by 0.05 eV per atom and volumes by 1.5% on average. Its competing phases and elements may have used any of our builds. Put on one zero, their energies agreed within 0.13 meV per atom in nine of ten, but about one magnetic run in fifty ended in another state."}, "notes": ["A learned potential took the relaxation's first steps, and DFT finished it. No distortion of lower symmetry was looked for, except any that an order of spins or orbitals brings, so the crystal may be unstable against one.", "The values with spin–orbit coupling rest on a further run, with no atom moved and the spins started along c. All the others leave it out.", "The hull is built from a list of measured and predicted phases of these elements, in the same method. Most of those were relaxed by a learned potential and then loosely by DFT, which in a few left the potential's cell as it was.", "In our tests the cohesive energies of 22 transition metals missed by 0.4 eV per atom on average, and a compound carries its elements' errors in proportion.", "The states at the Fermi level are averaged over about 0.1 eV.", "A label such as Ti1 counts that element's sites, in the structure's order.", "The formation energy is relative to ω-Ti (lower in r²SCAN than its usual form), bcc Nb and grey Sn.", "Our list of phases has no other structure of this formula, so none was compared.", "r²SCAN puts grey tin, the reference for Sn, about 0.1 eV per atom too far below white tin, the metal (against the real difference in Mehl et al., arXiv:2010.07168). So a metal's formation energy can be about 0.1 eV too high for each Sn atom, as our fit to measured intermetallics also finds, with a wide scatter. That changes its energy above the hull only where elemental Sn is a competing phase.", "r²SCAN can give a metal moments that are too large, or that the real one lacks, and can choose the wrong order."], "caution": "Some of these results are doubtful; see the notes after them.", "structure": {"cell": {"a": 4.448, "b": 6.784, "c": 9.443}, "sites": [["Ti", "2a", 0, 0, 0], ["Ti", "2b", 0.5, 0, 0.2282], ["Ti", "4d", 0, 0.2267, 0.2473], ["Ti", "4e", 0.5, 0.2399, 0.4882], ["Nb", "2a", 0, 0, 0.4961], ["Sn", "2b", 0.5, 0, 0.7431]], "relaxed_in": "r²SCAN", "before_relaxation": {"source": "a calculated one from the Alexandria database", "space_group": "Amm2", "cell": {"a": 4.741, "b": 6.012, "c": 10.008}, "sites": [["Ti", "2a", 0, 0, 0], ["Ti", "2b", 0.5, 0, 0.3106], ["Ti", "4d", 0, 0.2446, 0.2463], ["Ti", "4e", 0.5, 0.248, 0.5601], ["Nb", "2a", 0, 0, 0.4906], ["Sn", "2b", 0.5, 0, 0.8136]]}}, "values": {"formation_energy_eV_per_atom": -0.13, "energy_above_hull_meV_per_atom": 49, "cohesive_energy_eV_per_atom": 4.86, "band_gap_eV": 0.0, "states_at_fermi_level_per_eV_per_atom": 0.81, "unenhanced_sommerfeld_coefficient_mJ_per_K2_per_mol_of_atoms": 1.9, "density_g_per_cm3": 5.81, "volume_Å3_per_atom": 17.81, "magnetic_order": "antiferromagnetic", "kind_of_order_is_decided_in_this_method": true, "net_moment_μB_per_formula_unit": 0.0, "formation_energy_with_spin_orbit_eV_per_atom": -0.13, "band_gap_with_spin_orbit_eV": 0.0, "states_at_fermi_level_with_spin_orbit_per_eV_per_atom": 0.81, "dimensions_of_bonding": 3, "is_polar": true, "nearest_neighbours_Å": {"Ti–Ti": 2.71, "Ti–Nb": 2.76, "Ti–Sn": 2.9}, "neighbours": {"Ti1": "10 Ti at 2.80 to 3.10 Å, 2 Sn at 3.29 Å and 2 Nb at 3.39 Å", "Ti2": "10 Ti at 2.71 to 3.10 Å and 2 Nb at 3.37 Å", "Ti3": "9 Ti at 2.71 to 3.31 Å, 2 Nb at 2.81 and 3.01 Å and 2 Sn at 2.90 Å", "Ti4": "2 Nb at 2.76 Å, 9 Ti at 2.84 to 3.31 Å and 2 Sn at 2.91 Å", "Nb": "12 Ti at 2.76 to 3.39 Å and 2 Sn at 3.22 Å", "Sn": "10 Ti (4 at 2.90, 4 at 2.91 and 2 at 3.29 Å) and 2 Nb at 3.22 Å"}, "lowest_mixture_of_other_formulas": [{"formula": "Ti2NbSn", "space_group": "Cmcm", "share_of_atoms": 0.5, "formation_energy_eV_per_atom": -0.358, "structure_is_from": "OQMD"}, {"formula": "Ti", "share_of_atoms": 0.5}], "energy_above_that_mixture_meV_per_atom": 49}, "notes_on_the_results": {"notes": ["The crystal's relaxation moved far from the starting structure.", "In its magnetic order, a distortion strains the crystal by up to 0.3% and shifts atoms by up to 0.01 Å, which is averaged out in the structure that is given."]}, "run_times": {"relaxation_and_ground_state": ["The learned potential PET-MAD, first guess at the structure, which DFT may not use (8 atoms): 11 s on 4 vCPUs (AMD EPYC).", "r²SCAN single point, 24 runs (8 atoms): from 13 s (288 k-points, light settings) to 2.3 min (288 k-points, spin-polarised, light settings) on 4 vCPUs, summing to 18 min.", "r²SCAN single point, 33 runs (spin-polarised): from 11 s (16 atoms, 144 k-points, light settings) to 3.0 min (8 atoms, 288 k-points, light settings) on 16 vCPUs, summing to 20 min.", "r²SCAN relaxation, 6 runs (spin-polarised): from 30 s (8 atoms, 256 k-points, 2 steps) to 91 s (16 atoms, 144 k-points, 6 steps) on 16 vCPUs, summing to 5.4 min.", "r²SCAN single point, 2 runs (8 atoms, 288 k-points, spin-polarised, light settings): 2.4 to 3.3 min each on 16 vCPUs.", "r²SCAN single point, 2 runs (8 atoms, spin-polarised, light settings): 4.6 min (360 k-points) and 4.8 min (288 k-points) on 4 vCPUs.", "r²SCAN single point with band energies (16 atoms, 324 k-points, bands at 225 k-points, spin-polarised): 1.8 min on 16 vCPUs (AMD EPYC).", "r²SCAN single point with density of states (16 atoms, 64 k-points, 512-point k-mesh for the density of states, spin-polarised): 52 s on 16 vCPUs (Intel Xeon).", "r²SCAN+SOC single point with density of states (16 atoms, 64 k-points, 512-point k-mesh for the density of states): 2.1 min on 16 vCPUs (AMD EPYC).", "Together these used 11 vCPU-hours."]}}